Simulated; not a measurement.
{"formula": "Cu2SiSeS2", "space_group": "Imm2", "property": "relaxed structure and formation energy", "method": {"name": "r²SCAN", "program": "dft", "known_error": "On compounds other than oxides and halides in our tests, it missed measured formation enthalpies by 0.06 eV per atom and volumes by 1.6% on average. Its competing phases and elements may have used one too. Put on one zero, their energies agreed within 0.13 meV per atom in nine of ten, but about one magnetic run in fifty ended in another state."}, "notes": ["A learned potential took the relaxation's first steps, and DFT finished it. No distortion of lower symmetry was looked for, except any that an order of spins or orbitals brings, so the crystal may be unstable against one.", "The hull is built from a list of measured and predicted phases of these elements, in the same method. Most of those were relaxed by a learned potential and then loosely by DFT, which in a few left the potential's cell as it was.", "In our tests the cohesive energies of 22 transition metals missed by 0.4 eV per atom on average, and a compound carries its elements' errors in proportion.", "The formation energy is relative to fcc Cu, diamond Si, trigonal Se and orthorhombic S₈.", "r²SCAN puts Cu's and Ag's filled d levels too high, so such a compound's gap is typically 0.6 to 1.1 eV too narrow, and can close."], "caution": "Some of these results are doubtful; see the notes after them.", "structure": {"cell": {"a": 3.745, "b": 11.056, "c": 5.371}, "sites": [["Cu", "4d", 0, 0.3252, 0], ["Si", "2a", 0, 0, 0.0602], ["Se", "2b", 0, 0.5, 0.2856], ["S", "4d", 0, 0.1631, 0.2632]], "relaxed_in": "r²SCAN", "before_relaxation": {"source": "a calculated one, made by putting other elements into a structure from the Materials Project or the Crystallography Open Database and relaxing it with the learned potential PET-OMat", "space_group": "Imm2", "cell": {"a": 3.78, "b": 11.131, "c": 5.407}, "sites": [["Cu", "4d", 0, 0.3245, 0], ["Si", "2a", 0, 0, 0.0594], ["Se", "2b", 0, 0.5, 0.2839], ["S", "4d", 0, 0.163, 0.2641]]}}, "values": {"formation_energy_eV_per_atom": -0.492, "energy_above_hull_meV_per_atom": 5, "cohesive_energy_eV_per_atom": 3.97, "band_gap_eV": 0.5, "gap_is_direct": false, "least_direct_gap_eV": 0.57, "density_g_per_cm3": 4.45, "volume_Å3_per_atom": 18.53, "magnetic_order": "none", "dimensions_of_bonding": 3, "is_polar": true, "nearest_neighbours_Å": {"Si–S": 2.11, "Cu–S": 2.27, "Si–Se": 2.38}, "neighbours": {"Cu": "3 S (2 at 2.27 and 1 at 2.28 Å) and 1 Se at 2.47 Å [CuS₃Se tetrahedron, angles 103 to 113°]", "Si": "2 S at 2.11 Å (118° apart) and 2 Se at 2.38 Å [SiS₂Se₂ tetrahedron, angles 104 to 118°]", "Se": "2 Si at 2.38 Å and 2 Cu at 2.47 Å", "S": "1 Si at 2.11 Å and 3 Cu (2 at 2.27 and 1 at 2.28 Å)"}, "shortest_distances_of_other_pairs_Å": {"Cu–Si": 3.58, "Cu–Cu": 3.67, "Si–Si": 3.75}, "lowest_mixture_of_other_formulas": [{"formula": "Cu5Si2S7", "space_group": "C2", "share_of_atoms": 0.667, "formation_energy_eV_per_atom": -0.55, "structure_is_by_analogy": true}, {"formula": "Cu3SiSe4", "space_group": "I-42m", "share_of_atoms": 0.163, "formation_energy_eV_per_atom": -0.36, "structure_is_from": "OQMD"}, {"formula": "SiSe2", "space_group": "P2_1/c", "share_of_atoms": 0.128, "formation_energy_eV_per_atom": -0.526, "structure_is_by_analogy": true}, {"formula": "Cu4Si", "space_group": "P2_13", "share_of_atoms": 0.043, "formation_energy_eV_per_atom": -0.081, "structure_is_from": "our own calculations"}], "energy_above_that_mixture_meV_per_atom": 5}, "notes_on_the_results": {"notes": ["With a gap as narrow as this crystal's, r²SCAN can put the wrong valley lowest, as it does in Ge.", "Through its 1 Se and 3 S, Cu shares corners with 7 Cu (Cu–S/Se–Cu 103 to 111°) and 5 Si. Through its 2 Se and 2 S, Si shares corners with 10 Cu and 2 Si (Si–Se–Si 104°).", "The Cu₅Si₂S₇ in the mixture lies 8 meV per atom below a measured form, which is in space group Cc (COD 2107232).", "The SiSe₂ in the mixture lies 9 meV per atom below a measured form, which is in space group Ibam (COD 2107125).", "Another structure of this formula, one from our own calculations in space group Cc, lies 5 meV per atom below the crystal, which counts as a tie, and has nearly the same volume.", "No moments survive from a start with parallel spins.", "The band gap is indirect, from the zone-boundary point k = (0, 1, 0) to a point near k = (0, 1, 0.21). At their nearest, the two edges' k-points lie 0.24 Å⁻¹ apart. The least direct gap lies at the zone-boundary point k = (0, 1, 0). Here k is in the reciprocal axes of the conventional cell."]}, "run_times": {"relaxation_and_ground_state": ["The learned potential PET-MAD, first guess at the structure, which DFT may not use (6 atoms): 12 s on 4 vCPUs (Intel Xeon).", "r²SCAN single point, 3 runs (6 atoms): from 6 s (72 k-points, spin-polarised) to 10 s (384 k-points) on 4 vCPUs, summing to 25 s.", "r²SCAN relaxation (6 atoms, 160 k-points, 5 steps): 10 s on 4 vCPUs (Intel Xeon 6975P-C).", "r²SCAN single point with band energies, 2 runs (6 atoms, 192 k-points): 5 s (bands at 12 k-points) and 14 s (bands at 171 k-points) on 4 vCPUs (AMD EPYC).", "Together these used 4.4 vCPU-minutes."]}}